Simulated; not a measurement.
{"formula": "Cr2CoIr", "space_group": "Pmm2", "property": "Bader charges", "method": {"name": "r²SCAN, with Bader's analysis of the density", "program": "our DFT code", "known_error": "In our tests on over 100 crystals, our DFT code's and VASP's mean charges of an element differed by 0.01 e in the median, and by about 0.3 e at most, in perchlorates, where our DFT code's match a calculation with all the electrons."}, "notes": ["A Bader charge is not an oxidation state: in a salt it's usually smaller, and in an alloy it also counts how the atoms share the space.", "Our own script averages the atoms' charges, and gives any maximum of the density on a bond between two like atoms of a non-metal or metalloid to those atoms.", "Electrons between the atoms, as in an electride, count as an atom's unless the density has a maximum there.", "The values leave out spin–orbit coupling.", "The remaining notes are on the crystal's structure and ground state.", "r²SCAN puts the magnetic metals Cr, Fe and Co too low in energy beside many of their compounds, so one that has been made can seem unstable, most of all where that element is among its competing phases.", "r²SCAN can give a metal moments that are too large, or that the real one lacks, and can choose the wrong order.", "r²SCAN's large moments on Cr made several metals' volumes over 5% too large in our tests."], "caution": "The crystal's structure or ground state is in some doubt; see the notes after the results.", "values": {"mean_charges_e": {"Cr": 0.75, "Co": -0.3, "Ir": -1.2}, "mean_basin_volumes_Å3": {"Cr": 10.2, "Co": 12.7, "Ir": 18.2}}, "structure": {"cell": {"a": 2.693, "b": 4.196, "c": 4.544}, "sites": [["Cr", "1a", 0, 0, 0], ["Cr", "1b", 0, 0.5, 0.343], ["Co", "1c", 0.5, 0, 0.4918], ["Ir", "1d", 0.5, 0.5, 0.8348]], "relaxed_in": "r²SCAN", "starting_structure": "a calculated one from the Alexandria database"}, "ground_state": {"method": "r²SCAN", "program": "our DFT code", "energy_above_hull_meV_per_atom": 139, "magnetic_order": "antiferromagnetic"}, "notes_on_the_results": {"notes": ["The remaining notes are on the crystal's structure and ground state.", "In its magnetic order, a distortion strains the crystal by up to 0.3% and shifts atoms by up to 0.04 Å, which is averaged out in the structure that is given."]}, "run_times": {"this_property": ["Our DFT code, r²SCAN single point with Bader charges (8 atoms, 2,048 k-points, spin-polarised): 4.3 min on 16 vCPUs (Intel Xeon)."]}}